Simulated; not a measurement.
{"formula": "TaNi3Pt4", "space_group": "I4/mmm", "property": "altermagnetism and spin splitting", "method": {"name": "r²SCAN", "program": "dft", "known_error": "Its classing of a given order agreed with a second analysis for all 137 antiferromagnets in our tests, so it is as sure as the calculated order and structure."}, "notes": ["The values leave out spin–orbit coupling.", "The remaining notes are on the crystal's structure and ground state.", "r²SCAN can give a metal moments that are too large, or that the real one lacks, and can choose the wrong order."], "caution": "The crystal's structure or ground state is in some doubt; see the notes after the results.", "structure": {"cell": {"a": 3.867, "c": 14.806}, "sites": [["Ta", "2a", 0, 0, 0], ["Ni", "2b", 0, 0, 0.5], ["Ni", "4e", 0, 0, 0.2535], ["Pt", "8g", 0, 0.5, 0.1267]], "relaxed_in": "r²SCAN", "starting_structure": "a calculated one from the Alexandria database"}, "values": {"is_altermagnet": false, "largest_spin_moment_within_a_sphere_μB": 0.83}, "ground_state": {"method": "r²SCAN", "program": "dft", "energy_above_hull_meV_per_atom": 29, "magnetic_order": "antiferromagnetic", "kind_of_order_is_decided_in_this_method": false}, "notes_on_the_results": {"notes": ["In the calculated order, spins are opposed in half of the Ni2–Ni2 pairs at 2.74 Å and in all at 3.87 Å. An element's sites are numbered as they come in the structure. The real crystal's pattern can be another.", "It isn't an altermagnet, since a translation takes one spin's atoms to the other's, which makes the two spins' bands the same at every k-point. None of the orders that were searched is one.", "The remaining notes are on the crystal's structure and ground state.", "The magnetic order is undecided, since the lowest states are too close to rank with confidence.", "In its magnetic order, a distortion strains the crystal by up to 0.3%, which is averaged out in the structure that is given."]}}